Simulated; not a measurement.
{"subject": "Segregation of Mg in place of Si to the (113) twin boundary of TiSi2 (C54)", "series": ["Guests in place of Si at the (113) twin boundary of TiSi2 (C54), in which the guest changes", "Mg in place of Si at the grain boundaries of TiSi2 (C54), in which the boundary changes"], "method": "Plane-wave PAW r²SCAN, at a cutoff of 360 eV, with no spin–orbit coupling, zero-point energy or entropy. The periodic cell has 144 sites and one guest for every 0.72 nm² of the boundary, 8.3 Å from its images. Its size is fixed, and its second boundary, whose atoms are held, is 14.3 Å away. The learned potential PET-MAD proposed forms at the boundary from 69 starts. r²SCAN relaxed 7 of those forms, mostly the likeliest to be lowest. The perfect crystal, in a cell of 96 sites, was searched likewise. Throughout, the perfect crystal included, the guest replaces one Si atom. It may prefer another sort of site, which isn't compared here. A guest beside a vacancy wasn't tried, and a large one may lie lower there. Relaxations ran to 0.015 eV/Å, looser than the program's default, on 5 k-points with a Gaussian smearing of 0.25 eV. Each energy is a single point on 28 k-points, at a smearing of 0.15 eV, with a search for lower electronic states, extrapolated to no smearing. In those the program solves a few k-points and interpolates to the rest, which isn't its default, and the search's trials take a coarser mesh. The other cells' meshes are about as dense. The other methods are such single points on r²SCAN's lowest structures, scaled to their own volume of TiSi2: PBEsol (330 eV, lengths × 0.996) and RPBE (330 eV, lengths × 1.0114). Neighbours are an element's atoms up to 1.25 times as far as its nearest. A segregation energy is a form's energy less that of the guest's lowest form in the perfect crystal, so a negative one means that the boundary binds it. Whether the guest would dissolve or precipitate isn't tested.", "known_errors": "In our tests on 6 cases in conducting compounds, twice the area moved the lowest segregation energy by 0.03 eV on average (3% of the mean size, and at most 0.05 eV), and the change in the work of separation by 0.02 eV on average (2% of the mean size, and at most 0.03 eV). Harder searches on other potentials found a form over 0.05 eV lower, in the bulk or at the boundary, in 1 of 20 random cases, and on the faces in 1 of 20. The wider cells were of NiAl, RuAl and TiN, the searches were in those, ZrN and TaN, and neither had a silicide or an antisite.", "lab_check": "Too few measurements could be compared to pass or fail our segregation energies in conducting compounds. Against the only one, a loosely measured free energy in NiAl, r²SCAN bound the guest too strongly, by 438% of the measured size.", "clean_boundary": {"method": "r²SCAN", "crystal": "C54", "disorientation_deg": 68.98, "energy_J_m2": 1.369, "excess_volume_A": 0.21, "work_of_separation_J_m2": 2.84, "roomiest_hole_radius_A": 2.13, "roomiest_hole_radius_in_the_bulk_A": 1.74, "repeat_in_coincidence_cells": 1, "found_by": "A search of 7,218 trials on interatomic potentials, ranked by the learned PET-MAD, varied the grains' slide, the boundary's number of atoms and its repeat, at the crystal's composition. r²SCAN relaxed the lowest candidates, and this is the lowest of those that ended soundly, or the simplest that ties with it. Another form lies within 3% of its energy."}, "in_the_perfect_crystal": [{"form": "in place of Si", "r²SCAN": {"site_without_the_guest": {"neighbours": "5 Si at a mean 2.66 Å and 5 Ti at a mean 2.67 Å", "Voronoi_volume_A3": 13.9}, "guest_to_neighbours_A": {"Si": [2.61, 2.61, 2.74, 2.74, 2.75, 3.11, 3.11, 3.13, 3.13], "Ti": [2.65, 2.65, 2.82, 2.82, 2.85]}, "guest_Voronoi_volume_A3": 14.7, "largest_move_of_the_host_A": 0.12, "guest_Bader_charge_e": 1.53}}], "at_the_boundary": [{"form": "in place of Si, 1.0 Å from the plane (the roomiest site)", "such_places_per_nm2": 2.79, "r²SCAN": {"site_without_the_guest": {"neighbours": "7 Si at a mean 2.86 Å and 5 Ti at a mean 2.83 Å", "Voronoi_volume_A3": 15.9}, "guest_off_that_site_A": 0.33, "guest_to_neighbours_A": {"Si": [2.77, 2.79, 2.81, 2.83, 2.86, 2.87, 2.88, 3.04], "Ti": [2.87, 2.89, 2.96, 2.96, 2.97]}, "guest_Voronoi_volume_A3": 16.6, "largest_move_of_the_host_A": 0.16, "guest_Bader_charge_e": 1.56, "segregation_energy_eV": -1.62}}, {"form": "in place of Si, 0.4 Å from the plane", "such_places_per_nm2": 2.79, "r²SCAN": {"site_without_the_guest": {"neighbours": "5 Si at a mean 2.52 Å and 4 Ti at a mean 2.71 Å", "Voronoi_volume_A3": 13.6}, "guest_off_that_site_A": 1.24, "guest_to_neighbours_A": {"Si": [2.49, 2.63, 2.74, 2.76, 2.92, 2.93], "Ti": [2.86, 2.99, 3.14, 3.27, 3.51]}, "guest_Voronoi_volume_A3": 17.6, "largest_move_of_the_host_A": 1.74, "guest_Bader_charge_e": 1.6, "segregation_energy_eV": -0.98}}, {"form": "in place of Si, 1.8 Å from the plane", "such_places_per_nm2": 2.79, "r²SCAN": {"site_without_the_guest": {"neighbours": "6 Si at a mean 2.78 Å and 5 Ti at a mean 2.71 Å", "Voronoi_volume_A3": 15.1}, "guest_to_neighbours_A": {"Si": [2.63, 2.66, 2.76, 2.8, 2.83, 2.9, 3.26], "Ti": [2.69, 2.79, 2.81, 2.82, 2.98]}, "guest_Voronoi_volume_A3": 16.1, "largest_move_of_the_host_A": 0.19, "guest_Bader_charge_e": 1.53, "segregation_energy_eV": -0.67}}, {"form": "in place of Si, 2.1 Å from the plane", "such_places_per_nm2": 2.79, "r²SCAN": {"site_without_the_guest": {"neighbours": "7 Si at a mean 2.74 Å and 5 Ti at a mean 2.70 Å", "Voronoi_volume_A3": 13.8}, "guest_to_neighbours_A": {"Si": [2.62, 2.71, 2.71, 2.74, 2.79, 2.8, 2.93, 3.25, 3.27], "Ti": [2.72, 2.72, 2.76, 2.9, 2.95]}, "guest_Voronoi_volume_A3": 15.0, "largest_move_of_the_host_A": 0.41, "guest_Bader_charge_e": 1.55, "segregation_energy_eV": -0.66}}, {"form": "in place of Si, 2.1 Å from the plane", "such_places_per_nm2": 2.79, "r²SCAN": {"site_without_the_guest": {"neighbours": "5 Ti at a mean 2.66 Å and 6 Si at a mean 2.82 Å", "Voronoi_volume_A3": 14.6}, "guest_to_neighbours_A": {"Ti": [2.64, 2.76, 2.78, 2.86, 2.9], "Si": [2.64, 2.71, 2.74, 2.79, 2.9, 2.95, 3.01, 3.28, 3.29]}, "guest_Voronoi_volume_A3": 15.4, "largest_move_of_the_host_A": 0.23, "guest_Bader_charge_e": 1.54, "segregation_energy_eV": -0.64}}, {"form": "in place of Si, 0.5 Å from the plane", "such_places_per_nm2": 2.79, "r²SCAN": {"site_without_the_guest": {"neighbours": "4 Ti at a mean 2.56 Å and 6 Si at a mean 2.77 Å", "Voronoi_volume_A3": 14.4}, "guest_to_neighbours_A": {"Ti": [2.56, 2.59, 2.73, 2.87], "Si": [2.61, 2.64, 2.65, 2.66, 2.87, 3.02, 3.02, 3.16]}, "guest_Voronoi_volume_A3": 15.1, "largest_move_of_the_host_A": 0.16, "guest_Bader_charge_e": 1.51, "segregation_energy_eV": -0.62}}, {"form": "in place of Si, 0.8 Å from the plane (the tightest site)", "such_places_per_nm2": 2.79, "r²SCAN": {"site_without_the_guest": {"neighbours": "5 Si at a mean 2.67 Å and 5 Ti at a mean 2.57 Å", "Voronoi_volume_A3": 13.5}, "guest_to_neighbours_A": {"Si": [2.54, 2.56, 2.57, 2.81, 2.83], "Ti": [2.64, 2.65, 2.65, 2.66, 2.75]}, "guest_Voronoi_volume_A3": 14.5, "largest_move_of_the_host_A": 0.21, "guest_Bader_charge_e": 1.4, "segregation_energy_eV": 0.39}}], "lowest_form": {"segregation_energy_eV": {"r²SCAN": -1.62, "PBEsol": -1.57, "RPBE": -1.5}, "agreement": "The methods agree on the sign. In r²SCAN, PBEsol and RPBE the boundary binds the guest. They span 0.12 eV, or 7% of the largest."}, "cohesion": {"method": "The cell is parted at a weak cut, though not the weakest, by 13 Å of vacuum, with a dipole correction, and relaxed. The change in the work of separation is the guest's energy on the faces less that in its lowest form at the boundary (Rice and Wang's measure), so a positive one strengthens it and a negative one embrittles it. This is ideal brittle parting, with no plasticity, and it matters only as far as the guest gathers there. r²SCAN relaxed 3 of the potential's forms on the faces.", "lab_check": "Too few measurements could be compared to pass or fail our changes to cohesion in conducting compounds. r²SCAN had the right sign for 0 of 2 guests that mechanical tests find to strengthen NiAl's boundaries, or for 2 of 2 with the guest left where the cut finds it. No other compound was checked.", "doubts": ["Some of these results are doubtful; see the notes after them."], "with_the_guest_in_its_lowest_form_on_or_just_under_either_face": {"form": "in place of Si, 0.5 Å beneath the outermost plane of a face that ends in Si, though open to the vacuum", "r²SCAN": {"site_without_the_guest": {"neighbours": "6 Si at a mean 2.68 Å and 4 Ti at a mean 2.72 Å", "Voronoi_volume_A3": 15.5}, "guest_off_that_site_A": 1.35, "guest_to_neighbours_A": {"Si": [2.64, 2.72, 2.78, 2.84, 2.91, 3.02], "Ti": [3.01, 3.21, 3.46, 3.49, 3.52, 3.71]}, "largest_move_of_the_host_A": 1.43, "guest_Bader_charge_e": 1.6, "change_in_work_function_eV": -0.38, "segregation_energy_eV": -2.1}, "at_this_coverage": {"r²SCAN": {"J_m2": -0.11, "percent_of_the_clean_work": -3.8}}, "on_another_form": "In PBEsol the change is that of another of r²SCAN's forms there, which lies lower in that method."}, "with_the_guest_left_where_that_cut_finds_it": {"form": "in place of Si, in the outermost plane of a face that ends in Si", "r²SCAN": {"site_without_the_guest": {"neighbours": "4 Si at a mean 2.61 Å and 3 Ti at a mean 2.69 Å"}, "guest_off_that_site_A": 0.57, "guest_to_neighbours_A": {"Si": [2.76, 2.78, 2.91, 2.92, 3.09, 3.43], "Ti": [2.91, 3.04, 3.1]}, "largest_move_of_the_host_A": 0.26, "guest_Bader_charge_e": 1.49, "change_in_work_function_eV": -0.26, "segregation_energy_eV": -1.92}, "change_in_work_of_separation_eV_per_guest": {"r²SCAN": -0.3, "PBEsol": -0.33, "RPBE": -0.24}, "at_this_coverage": {"r²SCAN": {"J_m2": -0.07, "percent_of_the_clean_work": -2.4}}, "agreement": "The methods agree on the sign. In r²SCAN, PBEsol and RPBE it lowers the work of this parting, which isn't the easiest. They span 0.09 eV, or 27% of the largest."}, "notes_on_the_results": {"doubts": ["So its faces are metastable, and the value of a guest that disturbs them is unsure by up to about 0.5 eV."]}}, "structure": {"about": "The lowest form at the boundary, relaxed in r²SCAN, in Å, from the guest outwards. The boundary is normal to z.", "cell": [[9.515, 0.0, 0.0], [3.6, 7.522, 0.0], [0.0, 0.0, 28.52]], "atoms": "Mg 0.00 0.00 0.00; Si 0.00 -1.96 1.96; Si 2.40 1.40 -0.18; Si 0.00 2.49 1.30; Si -2.28 -1.07 -1.29; Si 2.33 -1.03 -1.30; Si -2.52 1.36 -0.17; Ti -2.45 -0.89 1.22; Si 0.01 0.32 -2.86; Ti -0.01 2.56 -1.35; Ti 2.55 -0.91 1.19; Ti -0.01 0.35 2.94; Ti 0.00 -2.09 -2.11; Si 1.20 -2.80 -0.01; Si 2.32 1.45 2.22; Si -2.38 1.46 2.22; Si -2.23 1.38 -2.44; Si 2.51 1.38 -2.45; Ti -1.19 -3.68 0.49; Si -2.35 -0.86 3.73; Ti 2.36 -0.84 -3.75; Si 2.42 -0.86 3.72; Ti -2.41 -0.83 -3.75; Si -3.57 -2.84 0.04; Si 4.73 0.30 0.21; Si -2.29 -3.23 -2.64; Si 2.36 -3.20 2.73; Si -2.41 -3.22 2.70; Si 2.48 -3.24 -2.62; Si -0.04 -1.94 4.47; Ti -1.15 3.23 3.52; Si 1.21 2.08 4.34; Si 0.00 -1.93 -4.59; Si -1.22 3.32 -3.50; Ti 1.16 2.12 -4.36; Si -1.22 0.96 5.07; Si -1.16 0.94 -5.11; Ti 4.75 2.48 -1.30; Si -4.74 -2.05 2.02; Ti -4.78 -1.98 -1.99; Ti 4.75 0.34 2.88; Si 4.78 2.55 1.34; Si 4.77 0.34 -2.98; Ti 1.18 -0.18 5.84; Si -3.55 2.07 4.33; Ti 3.60 3.24 3.51; Si 3.54 3.29 -3.54; Si 1.13 -0.13 -5.90; Ti -3.59 2.13 -4.36; Si 3.54 0.97 5.05; Si 3.59 0.94 -5.13; Si 2.32 -3.05 -5.27; Ti 2.36 -3.09 5.27; Ti -2.39 -3.09 5.26; Si -2.44 -3.05 -5.27; Si -4.75 -1.94 -4.54; Si -4.80 -1.95 4.50; Ti -3.57 -0.18 5.86; Si -1.17 -1.33 6.64; Si -3.63 -0.14 -5.89; Ti -1.23 -1.29 -6.69; Si -1.15 3.28 6.07; Ti -1.20 3.31 -6.07; Ti -5.97 -3.73 0.54; Si 1.16 2.18 6.84; Si 1.20 2.18 -6.89; Si 3.59 -1.33 6.64; Ti 3.54 -1.30 -6.68; Ti -1.19 1.02 7.61; Si 3.60 3.28 6.06; Ti 3.56 3.31 -6.09; Si -1.25 1.06 -7.64; Si 1.13 -2.45 7.39; Si 1.18 -2.44 -7.45; Si -3.60 2.18 6.83; Si -3.55 2.17 -6.89; Ti 3.57 1.02 7.60; Si 1.22 -0.14 8.39; Si 3.50 1.06 -7.65; Ti 1.15 -0.08 -8.44; Si -3.62 -2.44 7.39; Si -3.58 -2.45 -7.44; Ti -1.22 -3.58 8.20; Si -1.27 -3.55 -8.22; Si -3.54 -0.14 8.39; Ti -3.61 -0.09 -8.44; Si -1.24 -1.22 9.15; Si -1.21 -1.23 -9.23; Si 0.03 2.77 9.02; Ti -0.02 2.81 -9.02; Si 3.52 -1.22 9.15; Si 3.55 -1.23 -9.22; Si 2.34 1.67 9.73; Si -2.42 1.67 9.73; Si -2.39 1.67 -9.79; Si 2.37 1.68 -9.80; Si 1.13 -2.34 -9.94; Ti 1.19 -2.40 9.92; Ti -0.01 0.57 10.53; Ti 4.73 2.81 -9.02; Si 4.78 2.77 9.01; Si -0.08 0.58 -10.57; Ti -5.98 -3.58 8.21; Si -6.02 -3.55 -8.22; Ti -3.57 -2.40 9.92; Si -3.63 -2.34 -9.94; Ti -1.27 -3.50 -10.76; Si -1.20 -3.59 10.77; Ti 4.74 0.57 10.53; Si 4.68 0.58 -10.57; Si 2.34 -0.60 11.32; Si -2.42 -0.60 11.32; Ti 2.33 -0.60 -11.39; Ti -2.43 -0.60 -11.39; Si -0.04 2.94 -11.56; Si -0.17 -1.67 11.82; Si -0.12 2.97 11.67; Si -0.02 -1.73 -12.05; Ti -2.37 1.73 12.26; Ti 2.39 1.73 12.26; Si 2.31 1.76 -12.30; Si -2.44 1.76 -12.30; Ti -6.03 -3.50 -10.76; Si 4.72 2.94 -11.55; Si -5.96 -3.59 10.77; Si 4.64 2.97 11.67; Si -4.93 -1.67 11.82; Si -0.02 0.78 12.96; Si -4.77 -1.73 -12.05; Ti -0.12 0.63 -13.10; Si 2.30 -2.79 -12.93; Ti 2.34 -2.74 12.96; Si -2.46 -2.79 -12.93; Ti -2.41 -2.74 12.96; Si 4.73 0.78 12.96; Ti 4.64 0.63 -13.10; Si 0.04 -1.62 14.08; Ti -1.23 3.48 -13.73; Si 2.36 -0.54 -14.07; Si -2.40 -0.54 -14.07; Si 1.12 2.58 14.26; Ti 3.53 3.48 -13.73; Si -4.72 -1.62 14.08; Si 5.88 2.58 14.26"}, "run_times": ["relaxations with the learned potential PET-MAD, which propose the guest's sites, 3 runs (96 to 144 atoms): 92 to 716 s each on 16 vCPUs (AMD EPYC, Intel Xeon).", "r²SCAN relaxation, 18 runs (96 to 144 atoms): 70 to 800 s each on 8 vCPUs (AMD EPYC, AMD EPYC 9755, Intel Xeon).", "r²SCAN single point, with a search for lower electronic states, in the DFT code, 2 runs (96 atoms): 284 to 427 s each on 8 vCPUs (AMD EPYC).", "PBEsol stresses of the perfect crystal, for its lattice, in the DFT code (6 atoms): 76 s on 16 vCPUs (AMD EPYC).", "PBEsol single point, with a search for lower electronic states, in the DFT code, 2 runs (96 atoms): 180 to 220 s each on 8 vCPUs (AMD EPYC).", "RPBE stresses of the perfect crystal, for its lattice, in the DFT code (6 atoms): 59 s on 16 vCPUs (AMD EPYC).", "RPBE single point, with a search for lower electronic states, in the DFT code, 2 runs (96 atoms): 114 to 164 s each on 8 vCPUs (AMD EPYC, Intel Xeon).", "r²SCAN single point, with a search for lower electronic states, in the DFT code (144 atoms): 31 s on one H200.", "r²SCAN single point, with a search for lower electronic states, in the DFT code, 9 runs (144 atoms): 283 to 1,077 s each on 16 vCPUs (AMD EPYC, Intel Xeon).", "PBEsol single point, with a search for lower electronic states, in the DFT code, 3 runs (144 atoms): 186 to 463 s each on 16 vCPUs (AMD EPYC, Intel Xeon).", "PBEsol single point, with a search for lower electronic states, in the DFT code (144 atoms): 20 s on one H200.", "RPBE single point, with a search for lower electronic states, in the DFT code, 3 runs (144 atoms): 219 to 611 s each on 16 vCPUs (AMD EPYC, Intel Xeon).", "RPBE single point, with a search for lower electronic states, in the DFT code, 2 runs (144 atoms): 18 to 22 s each on one H200.", "r²SCAN single point, with a search for lower electronic states, in the DFT code (144 atoms): 60 s on one H100.", "PBEsol single point, with a search for lower electronic states, in the DFT code (144 atoms): 24 s on one H100."]}